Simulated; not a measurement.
{"formula": "CsLi2TlCl6", "space_group": "Cm", "property": "Bader charges", "method": {"name": "r²SCAN+rVV10, with Bader's analysis of the density", "program": "our DFT code", "known_error": "In our tests on over 100 crystals, our DFT code's and VASP's mean charges of an element differed by 0.01 e in the median, and by about 0.3 e at most, in perchlorates, where our DFT code's match a calculation with all the electrons."}, "notes": ["Sites are numbered by element in the order of the structure's list, and are given only where an element's atoms differ by 0.05 e or more.", "A Bader charge is not an oxidation state: in a salt it's usually smaller, and in an alloy it also counts how the atoms share the space.", "Our own script averages the atoms' charges, and gives any maximum of the density on a bond between two like atoms of a non-metal or metalloid to those atoms.", "The values leave out spin–orbit coupling.", "The remaining notes are on the crystal's structure and ground state.", "The gap of a halide in r²SCAN+rVV10 is typically 25 to 35% too narrow, by our tests."], "structure": {"cell": {"a": 11.951, "b": 7.282, "c": 8.733, "beta": 132.17}, "sites": [["Cs", "2a", 0, 0, 0], ["Li", "2a", 0.2795, 0, 0.6688], ["Li", "2a", 0.5136, 0, 0.2967], ["Tl", "2a", 0.8178, 0, 0.3422], ["Cl", "2a", 0.0876, 0, 0.6811], ["Cl", "2a", 0.5078, 0, 0.014], ["Cl", "4b", 0.2327, 0.2692, 0.4865], ["Cl", "4b", 0.3249, 0.2439, 0.154]], "relaxed_in": "r²SCAN+rVV10", "starting_structure": "a calculated one from the Alexandria database"}, "values": {"mean_charges_e": {"Cs": 0.88, "Li": 0.91, "Tl": 1.4, "Cl": -0.68}, "charges_of_unlike_sites_e": {"Cl1": -0.62, "Cl2": -0.76, "Cl3": -0.73, "Cl4": -0.63}, "mean_basin_volumes_Å3": {"Cs": 37.4, "Li": 3.7, "Tl": 18.0, "Cl": 32.8}}, "ground_state": {"method": "r²SCAN+rVV10", "program": "our DFT code", "energy_above_hull_meV_per_atom": 55, "magnetic_order": "none"}, "notes_on_the_results": {"notes": ["The basins leave out 8% of the cell, where the density is under 0.001 electrons per bohr³."]}, "run_times": {"this_property": ["Our DFT code, r²SCAN+rVV10 single point with Bader charges (10 atoms, 150 k-points): 15 s on 16 vCPUs (Intel Xeon)."]}}